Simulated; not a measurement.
{"formula": "ZnCO3", "space_group": "R-3c", "property": "band gap", "method": {"name": "HSE06, without phonons or spin–orbit coupling, but for the values that name the coupling", "program": "dft"}, "notes": ["HSE06's band edges were sought on its k-mesh, at points where the ground state's bands lie at or near their edges, and where its own levels pointed to a narrower gap. So a place that symmetry doesn't fix is usually taken from those bands, and is only rough.", "Coordinates of k are in the reciprocal axes of the conventional cell."], "values": {"band_gap_eV": 5.83, "gap_type": "indirect", "valence_top_at": "zone-boundary point k = (0, 0.5, 1)", "conduction_bottom_at": "near k = (0, 0, 1)", "least_direct_gap_eV": 6.82, "least_direct_gap_at": "near k = (0, 0, 0.62)", "band_gap_with_spin_orbit_eV": 5.83}, "structure": {"cell": {"a": 4.651, "c": 14.962}, "sites": [["Zn", "6b", 0, 0, 0], ["C", "6a", 0, 0, 0.25], ["O", "18e", 0.2763, 0, 0.25]], "relaxed_in": "r²SCAN", "starting_structure": "a measured one from the Crystallography Open Database"}, "ground_state": {"method": "r²SCAN", "program": "dft", "energy_above_hull_meV_per_atom": 0, "band_gap_eV": 4.41, "magnetic_order": "none"}, "notes_on_the_results": {"notes": ["Spin–orbit coupling doesn't change the gap in r²SCAN on this structure, and so is taken not to change HSE06's."], "on_the_method": {"known_error": "In our tests on crystals other than halides to which it gave 4 to 6 eV, HSE06 missed 14 measured band gaps by 0.4 eV on average, nearly always too narrow, and 28 edges of absorption by as much, either way."}}, "run_times": {"this_property": ["HSE06 single point with band energies (10 atoms, 4×4×4 k-mesh, bands at 2 k-points): 9 s on 16 vCPUs (AMD EPYC).", "r²SCAN+SOC single point with band energies (10 atoms, 100 k-points, with a search for the band edges): 18 s on 16 vCPUs (AMD EPYC).", "Together these used 7.2 vCPU-minutes.", "Of these, the runs added for a study of the band edges with spin–orbit coupling used 4.8 vCPU-minutes."]}}